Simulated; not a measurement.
{"formula": "Hg4I", "space_group": "C2/m", "property": "orbital make-up of the electronic states", "method": {"name": "r²SCAN+rVV10, with Löwdin's projections of the states", "program": "our DFT code", "known_error": "In our tests on 61 crystals, our DFT code and VASP agreed within 0.05 eV on a centre and 1 point on a share nine times in ten, but another choice of orbitals often changes a share by 10 to 60% of itself, and typically moves a centre by 0.1 eV, or by 0.3 for an early metal's d and 0.7 for a metal's p."}, "notes": ["Our DFT code projects the states on free atoms' orbitals, made orthogonal by Löwdin's method, and our own script averages over energy, so counts and shares are approximate.", "A shell's centre is the mean energy of the middle 80% of its filled states, over all its element's atoms, and its marks are the means around their 10% and 90% points. Its count includes its share of the bonds, so a formally empty shell has one too.", "Energies are from the Fermi level, and states are counted down to −17 eV. A shell may have gaps between its marks, so its centre is a mean and needn't be a level. Weight in a distant band can pull a mark far out, and the centre too.", "Densities of states are of both spins, and are converged to about 5%, except beside narrow peaks and in dips. Those at the Fermi level are averaged over about 0.1 eV, so beside a steep edge they take in its tail.", "These states are calculated without spin–orbit coupling, which would split Hg 5d and I 5p."], "caution": "Some of these results are doubtful; see the notes after them.", "values": {"filled_shells": {"Hg 5d": {"electrons_per_atom": 10.0, "centre_eV": -6.71, "lower_mark_eV": -7.6, "upper_mark_eV": -5.9}, "I 5p": {"electrons_per_atom": 5.6, "centre_eV": -2.39, "lower_mark_eV": -4.8, "upper_mark_eV": -1.1}}, "states_at_the_fermi_level_per_eV_per_atom": 0.22, "mean_states_per_eV_per_atom_in_ranges_from_the_fermi_level": {"−1.5 to 0 eV": 0.44, "−0.3 to 0 eV": 0.24, "0 to 0.3 eV": 0.19, "0 to 1.5 eV": 0.15}, "shares_at_the_fermi_level_percent": {"I 5p": 17, "Hg 5d": 3, "the rest": 79}, "states_at_the_fermi_level_per_eV_per_atom_of_its_element": {"Hg 5d": 0.009, "I 5p": 0.19}}, "structure": {"cell": {"a": 12.346, "b": 5.216, "c": 9.078, "beta": 92.86}, "sites": [["Hg", "4i", 0.0661, 0, 0.3777], ["Hg", "4i", 0.1126, 0, 0.0674], ["Hg", "4i", 0.2725, 0, 0.8434], ["Hg", "4i", 0.3071, 0, 0.5324], ["I", "4i", 0.4164, 0, 0.2348]], "relaxed_in": "r²SCAN+rVV10", "starting_structure": "a calculated one from the Alexandria database"}, "ground_state": {"method": "r²SCAN+rVV10", "program": "our DFT code", "energy_above_hull_meV_per_atom": 16, "magnetic_order": "none"}, "notes_on_the_results": {"notes": ["Within 1.5 eV of the Fermi level the density of states, per eV and atom and averaged over about 0.1 eV, is highest (0.92) at the lower end of that range. Within 1.5 eV of the Fermi level it is lowest (0.12) at +1.15 eV.", "The rest of the states lies in shells that aren't named, such as most elements' outer s, or in no orbital, as between the atoms. At the Fermi level it is so large that the named shells are a poor description. Most metals' empty p shells aren't projected on, so their neighbours' counts and shares take in part of that weight.", "The remaining notes are on the crystal's structure and ground state.", "The crystal's relaxation began in space group C2 with 10 atoms in the primitive cell, and ended within 0.03 Å of the higher symmetry of space group C2/m."]}, "run_times": {"this_property": ["Our DFT code, r²SCAN+rVV10 single point with density of states (10 atoms, 256 k-points, 1,568-point k-mesh for the density of states): 4.3 min on 16 vCPUs (Intel Xeon)."]}}